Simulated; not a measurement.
{"formula": "Cs2GeF4", "space_group": "P2_1/m", "property": "refractive index and optical absorption", "method": {"name": "r²SCAN by independent particles, moved to HSE06's gap, without excitons, local fields, phonons or spin–orbit coupling", "program": "dft", "known_error": "In our tests on 54 crystals with direct gaps over 1.2 eV, it missed the refractive index measured below the gap by 3% on average, while Abbe numbers were about a quarter too high, and absorption near the edge was often only half the measured."}, "notes": ["The onsets rest on HSE06's gap, which is too narrow in such halides, and leave out excitons, which lower a real edge and so take back part of that error. In our tests on five, that gap lay from 1.5 eV under the measured edge of absorption to 0.3 above it.", "Coordinates of k are in the reciprocal axes of the conventional cell.", "The remaining notes are on the crystal's structure and ground state.", "The gap of a halide in r²SCAN is typically 25 to 35% too narrow, by our tests."], "caution": "The crystal's structure or ground state is in some doubt; see the notes after the results.", "values": {"refractive_index_at_long_wavelengths": 1.45, "electronic_permittivity": 2.1, "refractive_index_at_589_nm": 1.46, "refractive_index_at_589_nm_by_polarisation": {"at 13° from c": 1.45, "along b": 1.47, "at 32° from a": 1.47}, "birefringence_at_long_wavelengths": 0.017, "birefringence_at_589_nm": 0.02, "abbe_number": 42, "onset_of_direct_absorption_at_1_per_μm_eV": 5.9, "onset_above_band_gap_eV": 0.06, "onset_of_direct_absorption_at_10_per_μm_eV": 5.91, "direct_absorption_at_589_nm_per_μm": 0, "efficiency_of_an_ideal_solar_cell_0.5_μm_thick_by_direct_absorption_percent": 0.0}, "structure": {"cell": {"a": 7.852, "b": 5.59, "c": 10.113, "beta": 109.06}, "sites": [["Cs", "2e", 0.2093, 0.25, 0.0896], ["Cs", "2e", 0.7805, 0.25, 0.5729], ["Ge", "2e", 0.3785, 0.25, 0.7421], ["F", "2e", 0.1794, 0.25, 0.5827], ["F", "2e", 0.8798, 0.25, 0.8674], ["F", "4f", 0.4853, 0.0152, 0.6726]], "relaxed_in": "r²SCAN", "starting_structure": "a calculated one from the Alexandria database"}, "ground_state": {"method": "r²SCAN", "program": "dft", "energy_above_hull_meV_per_atom": 102, "magnetic_order": "none"}, "notes_on_the_results": {"notes": ["Every transition is moved up by 0.68 eV, which makes the least direct gap 5.90 eV, as in HSE06. The band gap in HSE06 is 5.84 eV, and without phonons nothing is absorbed between the two.", "The transition across r²SCAN's least direct gap, at a point near k = (0.32, 0.42, 0.15), is weak: its Kane energy 2|p|²/m is 0.64 eV, as a mean over polarisations. The first transition at that point whose mean Kane energy is 1 eV or more lies 1.00 eV higher. But absorption is strong just above that gap, so the transition across the least direct gap doesn't describe the edge.", "The polarisations' onsets lie close together: their spread, from where one reaches 1 per μm to where all do, is 0.03 eV.", "Up to 13 eV, the mean ε₂, smoothed by 0.1 eV, has 6 peaks, of which the lowest in energy and the most prominent are 1.4 at 6.2 eV, 1.5 at 6.9 eV, 0.88 at 7.8 eV and 1.5 at 12.0 eV.", "The remaining notes are on the crystal's structure and ground state.", "The crystal's relaxation moved far from the starting structure."]}, "run_times": {"this_property": ["HSE06 single point with band energies (14 atoms, 12 k-points, bands at 9 k-points): 16 s on 16 vCPUs (Intel Xeon).", "r²SCAN single point with independent-particle optics (14 atoms, 36 k-points, 18-point k-mesh for the optics, 134 bands, k·p interpolation between the k-points): 65 s on 4 vCPUs (Intel Xeon).", "r²SCAN single point with independent-particle optics (14 atoms, 36 k-points, 1 k-point for the optics, 41 empty bands): 32 s on 4 vCPUs (Intel Xeon).", "Together these used 11 vCPU-minutes."]}}